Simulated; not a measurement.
{"formula": "TlAgSe2", "space_group": "P6_3/mcm", "property": "relaxed structure and ground state", "method": {"name": "r²SCAN+rVV10", "program": "dft", "spin_orbit_shift_from": {"band gap": "r²SCAN+rVV10+SOC", "formation energy": "r²SCAN+rVV10+SOC"}, "in_general": "The crystal is relaxed with density functional theory in a plane-wave PAW code, using r²SCAN+rVV10, with spin. That is r²SCAN, a meta-GGA functional, with the nonlocal rVV10 term for dispersion forces. DFT starts from a learned potential's guess (PET-MAD or PET-OMat) where that lies near the starting structure, and from the starting structure too where the guess goes far. A few collinear magnetic orders are tried wherever a moment survives, and the relaxation keeps the starting symmetry unless such an order lowers it. All this is at 0 K, for perfectly ordered crystals, without zero-point energy, spin–orbit coupling or a Hubbard U."}, "caution": "Some of these results are doubtful; see the notes after them.", "values": {"volume_Å3_per_atom": 27.59, "density_g_per_cm3": 7.08, "formation_energy_eV_per_atom": 0.069, "cohesive_energy_eV_per_atom": 2.66, "band_gap_eV": 0.0, "formation_energy_with_spin_orbit_eV_per_atom": 0.09, "band_gap_with_spin_orbit_eV": 0.0, "magnetic_order": "none"}, "structure": {"cell": {"a": 10.158, "c": 7.409}, "sites": [["Tl", "2a", 0, 0, 0.25], ["Tl", "4c", "1/3", "2/3", 0.25], ["Ag", "6g", 0.2939, 0, 0.25], ["Se", "12i", 0.2034, 0.4068, 0]], "relaxed_in": "r²SCAN+rVV10", "starting_structure": "a measured one from the Crystallography Open Database", "before_relaxation": {"space_group": "P-31m", "cell": {"a": 9.7, "c": 8.25}, "sites": [["Tl", "2e", 0, 0, 0.242], ["Tl", "4h", "1/3", "2/3", 0.242], ["Ag", "6k", 0.35, 0, 0.242], ["Se", "6i", 0.142, 0.858, 0], ["Se", "6j", 0.142, 0.858, 0.5]]}}, "measured": ["The calculation began from the structure of COD 1509541 (Kristallografiya 10 199 1965)."], "notes_on_the_results": {"notes": ["Relaxed TlAgSe₂: space group P6_3/mcm, 24 atoms in the primitive cell, 27.59 Å³ per atom, 7.08 g/cm³", "The crystal began in space group P-31m with 24 atoms in the primitive cell, and ended within 0.03 Å of this higher symmetry.", "Neighbours: Tl1 has 3 Ag at 2.99 Å and 2 Tl at 3.70 Å. Tl2 has 6 Se at 2.94 Å and 3 Ag at 3.60 Å [TlSe₆ trigonal prism]. Ag has 4 Se at 2.58 Å and 3 Tl (1 at 2.99 and 2 at 3.60 Å) [AgSe₄ square]. Se has 2 Ag at 2.58 Å (135° apart) and 2 Tl at 2.94 Å.", "DFT ends in this structure both from the starting structure and from a learned potential's guess.", "Formation energy: 0.069 eV per atom, from hcp Tl (space group P6_3/mmc), fcc Ag (space group Fm-3m) and trigonal Se (space group P3_121).", "Magnetism: no moments. No lower state came from starting with parallel or opposed spins. The first, coarse run had moments, which died in the relaxation.", "Band gap (r²SCAN+rVV10): none, so it is a metal. The density of states at the Fermi level, averaged over about 0.1 eV, is 0.57 per eV per atom.", "In r²SCAN+rVV10 it is a metal with spin–orbit coupling and without it. The coupling raises the density of states at the Fermi level by 0.01 per eV per atom, to 0.58.", "In r²SCAN+rVV10 the coupling raises the formation energy by 0.021 eV per atom, to 0.090."], "on_the_method": {"caveats": ["This structure dates from 1965 and is probably wrong: it has flat rings of six Se, and most of its Tl has no bond to Se."]}}, "run_times": {"this_calculation": ["The learned potential PET-MAD, first guess at the structure, which DFT may not use (24 atoms): 13 s on 4 vCPUs (AMD EPYC).", "r²SCAN+rVV10 single point, 13 runs: from 9 s (24 atoms, 80 k-points, light settings) to 50 s (48 atoms, 24 k-points, spin-polarised, light settings) on 16 vCPUs (AMD EPYC), summing to 4.6 min.", "r²SCAN+rVV10 relaxation, 5 runs (24 atoms): from 10 s (36 k-points, 2 steps) to 55 s (80 k-points, spin-polarised, 7 steps) on 16 vCPUs (AMD EPYC), summing to 2.9 min.", "r²SCAN+rVV10 single point with band energies (24 atoms, 96 k-points, bands at 55 k-points): 21 s on 16 vCPUs (AMD EPYC).", "r²SCAN+rVV10 single point with density of states (24 atoms, 36 k-points, 288-point k-mesh for the density of states): 14 s on 16 vCPUs (AMD EPYC).", "r²SCAN+rVV10+SOC single point with density of states (24 atoms, 36 k-points, 288-point k-mesh for the density of states): 46 s on 16 vCPUs (AMD EPYC).", "Together these used 2.4 vCPU-hours."]}}